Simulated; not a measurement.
{"formula": "BaMo3O10", "space_group": "P2_1/c", "property": "dielectric response", "method": {"name": "r²SCAN perturbation theory, at 0 K", "program": "dft", "known_error": "In our tests against measurements, in r²SCAN, electronic permittivities under 5, in transition metals' compounds, were typically 10% off (4 crystals), and static ones from 20 to 40 were 16% off (20, mostly measured at room temperature)."}, "notes": ["The indices and the reflectance, at normal incidence, hold well below the gap and above the vibrations, and the polarisability is by Clausius and Mossotti's relation. A single permittivity is a mean over directions, and the single index and the reflectance follow from the mean electronic permittivity. The principal indices are listed lowest first, and the birefringence is their spread.", "Tensors have x along a and y in the plane of a and b, and a Born tensor is that of the atom at its site's listed position, with a row for each direction of the field. An element's sites are numbered in the structure's order.", "The listed frequencies are harmonic, at Γ and transverse, with each degenerate set given once. Stability away from Γ wasn't calculated.", "The remaining notes are on the crystal's structure and ground state.", "The gap in r²SCAN is typically 20 to 30% too narrow, by our tests."], "structure": {"cell": {"a": 7.063, "b": 7.571, "c": 15.136, "beta": 106.34}, "sites": [["Ba", "4e", 0.1779, 0.1276, 0.3165], ["Mo", "4e", 0.2817, 0.1371, 0.6002], ["Mo", "4e", 0.3296, 0.6474, 0.6348], ["Mo", "4e", 0.3479, 0.6276, 0.4148], ["O", "4e", 0.1068, 0.1468, 0.6607], ["O", "4e", 0.111, 0.6113, 0.6617], ["O", "4e", 0.1464, 0.1297, 0.4877], ["O", "4e", 0.189, 0.6153, 0.3066], ["O", "4e", 0.1961, 0.636, 0.4909], ["O", "4e", 0.3439, 0.6127, 0.1195], ["O", "4e", 0.3663, 0.1205, 0.1149], ["O", "4e", 0.4318, 0.1128, 0.929], ["O", "4e", 0.4332, 0.6394, 0.9157], ["O", "4e", 0.4953, 0.135, 0.7577]], "relaxed_in": "r²SCAN", "starting_structure": "a calculated one from the Materials Project"}, "values": {"static_permittivity": 22.0, "electronic_permittivity": 4.38, "ionic_permittivity": 17.7, "refractive_index": 2.09, "principal_refractive_indices": [1.951, 2.095, 2.221], "birefringence": 0.27, "reflectance_below_the_gap": 0.125, "electronic_polarisability_Å3_per_formula_unit": 24.5, "static_permittivity_tensor": [[12.5, 0, -2.9], [0, 39.2, 0], [-2.9, 0, 14.3]], "electronic_permittivity_tensor": [[3.92, 0, -0.23], [0, 4.93, 0], [-0.23, 0, 4.28]], "born_charges_e": [{"site": "Ba", "mean": 3.2, "tensor": [[3.16, 0.03, -0.1], [0.04, 2.83, 0.12], [0.17, 0.13, 3.6]]}, {"site": "Mo1", "mean": 6.2, "tensor": [[4.97, 0.55, -0.2], [1.36, 8.38, -0.16], [-0.44, -0.26, 5.25]]}, {"site": "Mo2", "mean": 6.17, "tensor": [[4.4, 0.16, -1.03], [-0.6, 8.15, 0.06], [0.36, -0.12, 5.95]]}, {"site": "Mo3", "mean": 4.8, "tensor": [[4.28, 0.25, -0.22], [0.12, 5.11, -0.54], [-1.44, -0.61, 5.0]]}, {"site": "O1", "mean": -1.83, "tensor": [[-2.51, 0, 1.16], [-0.13, -1.28, -0.02], [0.93, -0.08, -1.7]]}, {"site": "O2", "mean": -1.68, "tensor": [[-2.97, -0.33, 0.63], [-0.29, -1.04, 0.24], [0.5, 0.16, -1.02]]}, {"site": "O3", "mean": -1.58, "tensor": [[-0.82, -0.04, -0.64], [-0.13, -0.91, -0.3], [-0.25, -0.14, -3.0]]}, {"site": "O4", "mean": -1.65, "tensor": [[-1.41, -0.04, -1.05], [-0.05, -0.72, -0.09], [-1.0, -0.05, -2.81]]}, {"site": "O5", "mean": -2.09, "tensor": [[-1.77, 0.11, 1.36], [0.21, -0.89, -0.06], [1.38, -0.06, -3.6]]}, {"site": "O6", "mean": -2.96, "tensor": [[-0.71, -0.21, 0.03], [-0.11, -7.23, -0.88], [-0.1, -0.44, -0.94]]}, {"site": "O7", "mean": -2.49, "tensor": [[-1.65, 0.62, 0.26], [0.6, -4.9, 0.48], [0.42, 0.03, -0.92]]}, {"site": "O8", "mean": -2.11, "tensor": [[-1.77, -0.61, 0.21], [-0.88, -2.98, 0], [0.16, 0.01, -1.59]]}, {"site": "O9", "mean": -2.13, "tensor": [[-2.27, 0.88, 0.07], [1.06, -3.26, -0.34], [0.58, -0.66, -0.87]]}, {"site": "O10", "mean": -1.84, "tensor": [[-0.91, 0.04, -0.48], [-0.18, -1.27, -0.12], [-1.27, -0.05, -3.35]]}], "infrared_active_frequencies_cm-1": [48, 56, 57, 61, 66, 68, 78, 82, 89, 96, 101, 110, 122, 130, 131, 135, 136, 151, 159, 169, 171, 175, 186, 191, 194, 211, 212, 216, 224, 234, 235, 236, 252, 254, 259, 274, 276, 286, 286, 314, 321, 337, 346, 347, 351, 352, 361, 369, 372, 379, 393, 396, 406, 424, 424, 440, 449, 467, 470, 516, 517, 573, 578, 647, 650, 684, 690, 766, 776, 810, 823, 869, 870, 885, 900, 939, 942, 945, 962, 978, 1000], "permittivity_that_each_adds": [1.06, 0.7, 0.29, 1.06, 0.37, 0.47, 0.44, 1.71, 0.01, 0.93, 1.27, 0.01, 1.04, 0.01, 0.09, 0.19, 0.04, 0.68, 0.03, 0.08, 0.62, 0.02, 0.51, 0.14, 1.24, 0.2, 0.03, 0.08, 0.18, 0.12, 0.06, 0.02, 0.67, 0.06, 0.05, 0.0, 0.03, 0.01, 0.02, 0.22, 0.0, 0.0, 0.09, 0.23, 0.1, 0.0, 0.07, 0.01, 0.01, 0.01, 0.01, 0.0, 0.02, 0.01, 0.0, 0.0, 0.08, 0.06, 0.01, 0.07, 0.0, 0.01, 1.23, 0.08, 0.06, 0.18, 0.0, 0.04, 0.08, 0.0, 0.15, 0.0, 0.07, 0.12, 0.0, 0.02, 0.0, 0.06, 0.0, 0.01, 0.0], "other_optical_frequencies_cm-1": [40, 47, 50, 56, 60, 63, 77, 77, 85, 87, 96, 103, 104, 113, 123, 123, 132, 133, 153, 155, 159, 164, 171, 175, 190, 193, 198, 209, 212, 214, 223, 230, 231, 236, 236, 246, 253, 259, 277, 280, 282, 293, 311, 319, 338, 347, 351, 353, 357, 366, 367, 380, 383, 395, 396, 407, 434, 436, 448, 454, 469, 474, 501, 501, 571, 575, 648, 648, 686, 690, 768, 789, 794, 823, 869, 878, 885, 899, 929, 932, 971, 973, 980, 982], "highest_polar_longitudinal_frequency_cm-1": 1003}, "ground_state": {"method": "r²SCAN", "program": "dft", "energy_above_hull_meV_per_atom": 6, "magnetic_order": "none"}, "notes_on_the_results": {"notes": ["Of the 17.7 that the ions add to the mean permittivity, 1.71 comes from the vibration at 82 cm⁻¹ (kinetic energy 45% Mo, 38% Ba and 17% O). The lowest vibration that adds 0.1 or more is at 48 cm⁻¹ (58% Ba, 27% O and 14% Mo), and adds 1.06. The polar vibrations' mean frequency, weighted by what each adds and taken over inverse squares, is 94 cm⁻¹.", "The lowest optical vibration's kinetic energy is 46% Ba, 36% Mo and 18% O, and the highest one's 86% O and 14% Mo.", "The structure's symmetry forbids piezoelectricity.", "The remaining notes are on the crystal's structure and ground state.", "The crystal's relaxation began in space group P2_1 with 56 atoms in the primitive cell, and ended within 0.03 Å of the higher symmetry of space group P2_1/c."]}, "run_times": {"this_property": ["r²SCAN DFPT Γ-point phonons, permittivity and Born charges with their ground state (56 atoms, 24 k-points, further k-points of its own for the field's response): 14 min on 16 vCPUs (AMD EPYC)."]}}